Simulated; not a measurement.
{"title": "As₂(g) → As₂*, on GaAs(110)", "sort": "adsorption of a growth species", "process": "epitaxy on GaAs from the vapour, or its doping, pretreatment or contamination", "equation": "As₂(g) → As₂*", "surface": "GaAs(110): unreconstructed, and the face of cleavage rather than the usual one of growth. It is clean. In the equation, * marks a group on the surface.", "molecules": ["diarsenic"], "series": [{"series": "adsorption of a growth species, as the face changes (reaction: As₂(g) → As₂*; crystal: GaAs; cover: none)", "what_changes": "the face", "here": "(110)"}, {"series": "adsorption of a growth species, as the reaction changes (crystal: GaAs; face: (110); cover: none)", "what_changes": "the reaction", "here": "As₂(g) → As₂*"}, {"series": "adsorption of a growth species, as the crystal changes (reaction: As₂(g) → As₂*; face: (110); cover: none)", "what_changes": "the crystal", "here": "GaAs"}], "method": {"slab": "The slab has 5 atomic layers, and was built at the bulk's r²SCAN+rVV10 lattice constants. Its lowest layer is held, as is the underside's ending of H. The top's reconstruction and cover were chosen, and weren't tested against others. For this record DFT relaxed all but the 24 held atoms of the slab's 72 (Ga₃₀As₃₀H₁₂), in a periodic cell of 11.98 by 11.30 Å at 90° (1.35 nm²) that is 25 Å high.", "dft": "Plane-wave PAW DFT in our DFT code, with a cutoff of 510 eV (around which the plane waves fade out), a 2×2 mesh of k-points shifted from Γ by 0.5 and 0.5 of a step, Gaussian smearing of 0.02 eV and a dipole correction. Each gas is one molecule in a box, at the same cutoff. Structures were converged on r²SCAN+rVV10's own forces, to 0.03 eV/Å unless a doubt says otherwise, by our optimiser, in which a learned potential only chooses the next point. Each energy is then a single point with a search for lower electronic states, magnetic ones included. The values in HSE06-D3(BJ), rev-vdW-DF2, RPBE and ωB97M-V are such single points on r²SCAN+rVV10's structures, and not those methods' own minima or saddles. RPBE has no dispersion term, so can put a state that dispersion binds, as it does a large adsorbed molecule, far too high.", "search": "Where a state's sites or forms were searched, that was done with the potential PET-MAD (PET-MAD-S 1.6, learned from r²SCAN without spin), with D3(BJ) added. DFT relaxed the lowest few, and its lowest is given, passing over any that were seen to have split or swapped atoms. A lower form may exist. The potential also began with the molecule inside the surface's bonds, and from the forms that like molecules took on like faces.", "warnings": "The optimiser's points go through the program's interface for dynamics, which can warn of a trajectory's energy whenever the search jumps to an unrelated structure. A real change of electronic state at a given structure shows against its single point, and is then listed as a doubt."}, "known_errors": ["This sort of step hasn't been checked against measurements. Where 17 of our saddles' energies from the gas were set against experiments, mostly for small molecules on silicon and metals, r²SCAN+rVV10 was off by 0.38 eV on average (70% of their mean size), and too low in 16. On the same structures the error was 0.30 eV (55%) in rev-vdW-DF2, 0.28 eV (51%) in RPBE.", "On our structures, mostly of non-metals, VASP's single points repeated 133 of r²SCAN+rVV10's barriers to 0.008 eV on average (1% of their mean size), and 159 reaction energies to 0.012 eV (1%). A finer k-mesh moved such values by under 0.01 eV on average (under 1%), and by 0.17 eV at most.", "Energies are electronic ones, extrapolated to no smearing, with no zero-point, thermal or entropy terms and no spin–orbit coupling. They hold for this slab and coverage, and the slab's size wasn't varied for this case."], "doubts": ["Some of these results are doubtful; see the notes after them."], "values": [{"quantity": "adsorption energy", "definition": "The energy with the molecule in the lowest place that was found, less that of the surface and the molecule apart, so it's negative where it binds. No path from the gas was calculated.", "eV": {"r²SCAN+rVV10": -1.37, "HSE06-D3(BJ)": -1.74, "rev-vdW-DF2": -1.31, "RPBE": -0.63, "ωB97M-V": -1.01}, "agreement": "The slab's 4 methods with dispersion agree on the sign, and span 0.73 eV, or 53% of r²SCAN+rVV10's value. RPBE, without dispersion, has the same sign as r²SCAN+rVV10."}], "states": {"about": "All of these are r²SCAN+rVV10's, unless a key names another method. An atom's number is its place in the cell, and a bonded neighbour is any atom within about 1.3 times the sum of the covalent radii, which at a saddle can be a mere contact. Bader's charges are left out where their basins were doubtful, and on a slab with covalent bonds between like atoms, where their signs can mislead. Löwdin's are on another scale, and are too positive by the electrons that their orbitals miss, as their mean shows. A slab's gap and edges are those of the whole thin slab at its k-points, surface states and underside included, so they aren't the material's own. Those points omit Γ, so they can overstate even the slab's gap, and serve only to compare states. Where a molecule has no bound empty level, its LUMO is a state of its box. The dipole is the whole cell's, and is positive where its positive end is on top.", "each": [{"state": "the surface", "formula": "Ga₃₀As₃₀H₁₂", "forms_relaxed_by_dft": 1, "loewdin_charges_e": {"mean of all atoms": 0.03}, "gap_eV": {"r²SCAN+rVV10": 1.73, "HSE06-D3(BJ)": 2.12}, "band_edges_from_the_vacuum_eV": {"r²SCAN+rVV10": {"highest_filled": -5.48, "lowest_empty": -3.75}, "HSE06-D3(BJ)": {"highest_filled": -5.66, "lowest_empty": -3.54}}, "dipole_e_Å": -0.12}, {"state": "As₂ in the gas", "formula": "As₂", "bonded_neighbours_Å": {"As1": "As2 2.09", "As2": "As1 2.09"}, "loewdin_charges_e": {"As1": 0.06, "As2": 0.06, "mean of all atoms": 0.06}, "homo_lumo_gap_eV": {"r²SCAN+rVV10": 3.47, "HSE06-D3(BJ)": 4.04}}, {"state": "As₂ on the surface", "formula": "Ga₃₀As₃₂H₁₂", "forms_relaxed_by_dft": 10, "bonded_neighbours_Å": {"As73": "As74 2.42, As2 2.46, Ga14 2.52", "As74": "As73 2.42, As1 2.60, Ga10 2.60"}, "loewdin_charges_e": {"As73": 0.05, "As74": 0.02, "mean of all atoms": 0.03}, "gap_eV": {"r²SCAN+rVV10": 1.38, "HSE06-D3(BJ)": 1.78}, "band_edges_from_the_vacuum_eV": {"r²SCAN+rVV10": {"highest_filled": -5.49, "lowest_empty": -4.11}, "HSE06-D3(BJ)": {"highest_filled": -5.66, "lowest_empty": -3.88}}, "dipole_e_Å": -0.16, "positions_Å": "As1 0.33 1.14 15.21; As2 4.06 2.36 16.54; Ga10 1.84 -2.76 15.18; Ga14 3.89 -0.21 13.30; As73 3.84 0.02 15.80; As74 1.65 -0.60 16.62"}]}, "notes_on_the_results": {"doubts": ["With the molecule on it, the slab's own As2–Ga14 parted, so the adsorption energy includes that opening."]}, "run_times": ["relaxations with the learned potential PET-MAD and D3(BJ), 3 runs (74 atoms): 40 to 72 s each on 8 vCPUs (AMD EPYC, Intel Xeon).", "r²SCAN+rVV10 relaxation in our DFT code, with the learned potential PET-MAD choosing the steps, 11 runs (72 to 74 atoms): 64 to 542 s each on 16 vCPUs (AMD EPYC, AMD EPYC 9755, Intel Xeon, Intel Xeon 6975P-C).", "r²SCAN+rVV10 single point in our DFT code, with a search for lower electronic states, 11 runs (72 to 74 atoms): 103 to 675 s each on 16 vCPUs (AMD EPYC, Intel Xeon).", "rev-vdW-DF2 single point in our DFT code, with a search for lower electronic states, 2 runs (72 to 74 atoms): 69 to 81 s each on 16 vCPUs (AMD EPYC).", "RPBE single point in our DFT code, with a search for lower electronic states, 2 runs (72 to 74 atoms): 52 to 63 s each on 16 vCPUs (AMD EPYC).", "HSE06-D3(BJ) single point in our DFT code, with a search for lower electronic states (72 atoms): 22 s on one H200.", "ωB97M-V single point in our DFT code, with a search for lower electronic states (72 atoms): 61 s on one H200.", "r²SCAN+rVV10 relaxation of a molecule in our DFT code, with the learned potential PET-MAD choosing the steps (2 atoms): 14 s on 8 vCPUs (AMD EPYC).", "r²SCAN+rVV10 single point of a molecule in our DFT code, with a search for lower electronic states (2 atoms): 20 s on 8 vCPUs (AMD EPYC).", "rev-vdW-DF2 single point of a molecule in our DFT code, with a search for lower electronic states (2 atoms): 10 s on 8 vCPUs (AMD EPYC).", "RPBE single point of a molecule in our DFT code, with a search for lower electronic states (2 atoms): 8 s on 8 vCPUs (AMD EPYC).", "HSE06-D3(BJ) single point of a molecule in our DFT code, with a search for lower electronic states (2 atoms): 11 s on 8 vCPUs (AMD EPYC).", "ωB97M-V single point of a molecule in our DFT code, with a search for lower electronic states (2 atoms): 32 s on 8 vCPUs (AMD EPYC).", "HSE06-D3(BJ) single point in our DFT code, with a search for lower electronic states (74 atoms): 26 s on one H100.", "ωB97M-V single point in our DFT code, with a search for lower electronic states (74 atoms): 59 s on one H100."]}